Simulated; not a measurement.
{"formula": "GdRu2", "space_group": "P6_3/mmc", "property": "relaxed structure and ground state", "method": {"name": "BEEF-vdW", "program": "VASP 6.6.1", "in_general": "The crystal is relaxed with density functional theory in VASP, a plane-wave PAW code, using BEEF-vdW, a nonlocal van der Waals functional that was trained on molecules, solids and surfaces, with spin. DFT starts from a learned potential's guess (PET-MAD or PET-OMat) where that lies near the starting structure, and from the starting structure too where the guess goes far. A few collinear magnetic orders are tried wherever a moment survives, and the relaxation keeps the starting symmetry unless such an order lowers it. All this is at 0 K, for perfectly ordered crystals, without zero-point energy, spin–orbit coupling or a Hubbard U. VASP gives the energies, forces and stresses, and our own optimiser moves the atoms and the cell, with the stress corrected for the finite cutoff."}, "structure": {"cell": {"a": 5.3, "c": 9.055}, "sites": [["Gd", "4f", "1/3", "2/3", 0.0675], ["Ru", "2a", 0, 0, 0], ["Ru", "6h", 0.8298, 0.6596, 0.25]], "relaxed_in": "BEEF-vdW", "starting_structure": "a calculated one from the Open Quantum Materials Database", "before_relaxation": {"space_group": "P6_3/mmc", "cell": {"a": 5.271, "c": 8.945}, "sites": [["Gd", "4f", "1/3", "2/3", 0.0667], ["Ru", "2a", 0, 0, 0], ["Ru", "6h", 0.8298, 0.6596, 0.25]]}}, "values": {"volume_Å3_per_atom": 18.36, "density_g_per_cm3": 10.84, "formation_energy_eV_per_atom": -0.263, "band_gap_eV": 0.0, "magnetic_order": "ferromagnetic", "net_spin_moment_μB_per_formula_unit": 6.75, "largest_atomic_spin_moment_μB": 7.0}, "notes_on_the_results": {"notes": ["Relaxed GdRu₂: space group P6_3/mmc, 12 atoms in the primitive cell, 18.36 Å³ per atom, 10.84 g/cm³", "Neighbours: Gd has 12 Ru (9 at 3.12 and 3 at 3.24 Å) and 4 Gd (3 at 3.29 and 1 at 3.31 Å). Ru1 has 6 Ru at 2.75 Å and 6 Gd at 3.12 Å [icosahedron]. Ru2 has 6 Ru (2 at 2.59, 2 at 2.71 and 2 at 2.75 Å) and 6 Gd (4 at 3.12 and 2 at 3.24 Å) [icosahedron].", "Formation energy: −0.263 eV per atom, from hcp Gd (space group P6_3/mmc, antiferromagnetic in BEEF-vdW, unlike the real metal) and hcp Ru (space group P6_3/mmc).", "Magnetism: ferromagnetic, with a net moment of 6.75 μB per formula unit (μ₀M = 1.428 T). The moments within atomic spheres, whose radii are about 0.4 of each atom's shortest bond and so grow with it, are Gd 7.00, Ru1 −0.14, Ru2 −0.20 μB.", "This is the lowest state found from nine collinear starts. On the structure relaxed from parallel spins, rougher runs with fewer k-points give the states these energies in meV per Gd, by the share of Gd–Gd pairs that are opposed: parallel, 0; 3/4 at 3.30 Å and none at 5.31 Å, +5.5; 3/4 at 3.30 Å and 2/3 at 5.31 Å, +9.5; 1/4 at 3.30 Å and none at 5.31 Å, +9.5; all at 3.30 Å and none at 5.31 Å, +13.9. With each relaxed and with the full k-points, the best other state lies 7.4 meV per Gd higher. The list leaves out further states, from +9.8 up.", "Band gap (BEEF-vdW): none, so it is a metal. The density of states at the Fermi level, averaged over about 0.1 eV, is 1.18 per eV per atom. Its spin polarisation is 8%, in favour of the majority spin."]}, "run_times": {"this_calculation": ["VASP, BEEF-vdW single point, 8 runs (12 atoms, spin-polarised): from 2.2 min (32 k-points, light settings) to 17 min (320 k-points) on 16 vCPUs, summing to 66 min.", "VASP, BEEF-vdW single point, 5 runs (spin-polarised, light settings): from 15 min (24 atoms, 72 k-points) to 3.0 h (48 atoms, 48 k-points) on 32 vCPUs (AMD EPYC), summing to 4.2 h.", "The learned potential PET-OMat, finite-difference Hessian to precondition DFT's relaxation, 3 runs (12 atoms): 8 to 18 s each on 4 vCPUs, summing to 35 s.", "VASP, BEEF-vdW relaxation, 3 runs (12 atoms, spin-polarised, 4 steps): from 27 min to 36 min (both of those: 320 k-points) on 16 vCPUs, summing to 93 min.", "VASP, BEEF-vdW single point with band energies (12 atoms, 320 k-points, bands at 64 k-points, spin-polarised): 19 min on 16 vCPUs (AMD EPYC).", "Together these used 184 vCPU-hours."]}}